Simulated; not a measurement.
{"formula": "CsLu7Se11", "space_group": "Cmce", "property": "relaxed structure and ground state", "method": {"name": "LAK", "program": "VASP 6.6.1", "in_general": "The crystal is relaxed with density functional theory in VASP, a plane-wave PAW code, using LAK, a meta-GGA functional, with spin. DFT starts from a learned potential's guess (PET-MAD or PET-OMat) where that lies near the starting structure, and from the starting structure too where the guess goes far. A few collinear magnetic orders are tried wherever a moment survives, and the relaxation keeps the starting symmetry unless such an order lowers it. All this is at 0 K, for perfectly ordered crystals, without zero-point energy, spin–orbit coupling, a Hubbard U or long-range dispersion forces. VASP gives the energies, forces and stresses, and our own optimiser moves the atoms and the cell, with the stress corrected for the finite cutoff."}, "structure": {"cell": {"a": 16.111, "b": 14.05, "c": 19.754}, "sites": [["Cs", "8f", 0, 0.087, 0.0936], ["Lu", "8c", 0.25, 0.25, 0], ["Lu", "8d", 0.3759, 0, 0], ["Lu", "8f", 0, 0.0956, 0.6756], ["Lu", "16g", 0.1271, 0.175, 0.3277], ["Lu", "16g", 0.2459, 0.0805, 0.8402], ["Se", "8e", 0.25, 0.2613, 0.25], ["Se", "8f", 0, 0.074, 0.4097], ["Se", "8f", 0, 0.2378, 0.2466], ["Se", "16g", 0.1254, 0.1622, 0.5821], ["Se", "16g", 0.1281, 0.1708, 0.9168], ["Se", "16g", 0.1289, 0.0016, 0.7461], ["Se", "16g", 0.2447, 0.0862, 0.4171]], "relaxed_in": "LAK", "starting_structure": "a measured one from the Crystallography Open Database", "before_relaxation": {"space_group": "Cmce", "cell": {"a": 15.849, "b": 13.858, "c": 19.509}, "sites": [["Cs", "8f", 0, 0.0869, 0.0931], ["Lu", "8c", 0.25, 0.25, 0], ["Lu", "8d", 0.3752, 0, 0], ["Lu", "8f", 0, 0.0953, 0.6754], ["Lu", "16g", 0.1266, 0.1742, 0.3281], ["Lu", "16g", 0.2456, 0.0816, 0.8405], ["Se", "8e", 0.25, 0.2606, 0.25], ["Se", "8f", 0, 0.0756, 0.4104], ["Se", "8f", 0, 0.237, 0.2459], ["Se", "16g", 0.1244, 0.1634, 0.5818], ["Se", "16g", 0.1264, 0.1703, 0.9175], ["Se", "16g", 0.1288, 0.0015, 0.7468], ["Se", "16g", 0.2468, 0.0861, 0.417]]}}, "values": {"volume_Å3_per_atom": 29.42, "density_g_per_cm3": 6.61, "formation_energy_eV_per_atom": -1.986, "band_gap_eV": 2.19, "least_direct_gap_eV": 2.26, "magnetic_order": "none"}, "measured": ["Measured at an unlisted temperature: a = 15.849 Å, b = 13.858 Å and c = 19.509 Å (Lin et al., Inorganic Chemistry, 2012; COD 4328907). The relaxed volume is 4.4% larger. In the measured cell, the relaxed fractional coordinates put every atom within 0.04 Å of its measured place."], "notes_on_the_results": {"notes": ["Relaxed CsLu₇Se₁₁: space group Cmce, 76 atoms in the primitive cell, 29.42 Å³ per atom, 6.61 g/cm³", "Neighbours: Cs has 11 Se at 3.69 to 4.22 Å. Lu1, Lu2, Lu3 and Lu4 have 6 Se at 2.73 to 2.97 Å [LuSe₆ octahedron, angles 83 to 98°]. Lu5 has 6 Se at 2.74 to 2.87 Å and 1 Lu at 3.57 Å [LuSe₆ octahedron, angles 85 to 97°]. Se1 has 4 Lu (2 at 2.78 and 2 at 2.85 Å). Se2 has 5 Lu (2 at 2.87, 1 at 2.92 and 2 at 2.97 Å). Se3 has 3 Lu (1 at 2.73 and 2 at 2.74 Å) and 1 Cs at 3.69 Å. Se4 and Se6 have 4 Lu at 2.80 to 2.89 Å and 1 Cs at 3.99 to 4.07 Å. Se5 has 3 Lu (1 at 2.74 and 2 at 2.79 Å) and 2 Cs at 4.17 and 4.22 Å. Se7 has 4 Lu at 2.80 to 2.88 Å and 1 Cs at 4.12 Å.", "Formation energy: −1.986 eV per atom, from bcc Cs (space group Im-3m), hcp Lu (space group P6_3/mmc, ferromagnetic in LAK, unlike the real metal) and trigonal Se (space group P3_121).", "Magnetism: no moments survive from a start with parallel spins.", "Band gap (LAK): 2.19 eV, indirect, from Γ to the zone-boundary point k = (1, 0, 0). The least direct gap is 2.26 eV, at the zone-boundary point k = (1, 0, 0). Here k is in the reciprocal axes of the conventional cell."]}, "run_times": {"this_calculation": ["The learned potential PET-MAD, first guess at the structure, which DFT may not use (76 atoms): 16 s on 4 vCPUs (AMD EPYC).", "VASP, LAK single point (76 atoms, 4 k-points, spin-polarised, light settings): 46 min on 16 vCPUs (Intel Xeon).", "VASP, LAK single point (76 atoms, 16 k-points): 57 min on 32 vCPUs (Intel Xeon).", "The learned potential PET-OMat, finite-difference Hessian to precondition DFT's relaxation (76 atoms): 23 s on 4 vCPUs (AMD EPYC).", "VASP, LAK relaxation (76 atoms, 4 k-points, 7 steps): 2.7 h on 32 vCPUs (AMD EPYC).", "VASP, LAK single point with band energies (76 atoms, 8 k-points, bands at 20 k-points): 84 min on 32 vCPUs (Intel Xeon).", "Together these used 175 vCPU-hours."]}}